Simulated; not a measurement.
{"formula": "Sr2Co3RuGe4", "space_group": "P-4m2", "property": "electric field gradients and quadrupole couplings", "method": {"name": "r²SCAN", "program": "dft", "known_error": "In our tests on 74 crystals, none a known magnet or with a U, 83 quadrupole couplings lay typically 10% from the measured ones, but small ones can be far off, and in four salts with nearly degenerate d orbitals Fe's Mössbauer splittings were mostly 1.6 to 3 times too large."}, "notes": ["The gradients are for atoms at rest. Vzz is the tensor's principal value of largest size. A coupling is the size of eQVzz/h, for the isotope's tabulated quadrupole moment Q (Stone, IAEA, INDC(NDS)-0833, 2021). A site's number counts its element's sites in the structure's order.", "The gradients are those of the magnetic state, whose order, uneven filling of the orbitals or slight distortion can give a site a gradient or an asymmetry that the structure's symmetry forbids. Where it makes a site's atoms differ, the largest is given. An NQR line leaves out the hyperfine field of that order, which would split it.", "The remaining notes are on the crystal's structure and ground state.", "r²SCAN puts the magnetic metals Cr, Fe and Co too low in energy beside many of their compounds, so one that has been made can seem unstable, most of all where that element is among its competing phases.", "r²SCAN can give a metal moments that are too large, or that the real one lacks, and can choose the wrong order."], "caution": "Some of these results are doubtful; see the notes after them.", "structure": {"cell": {"a": 4.134, "c": 10.652}, "sites": [["Sr", "2g", 0, 0.5, 0.2485], ["Co", "1a", 0, 0, 0], ["Co", "1b", 0.5, 0.5, 0], ["Co", "1c", 0.5, 0.5, 0.5], ["Ru", "1d", 0, 0, 0.5], ["Ge", "2g", 0, 0.5, 0.6101], ["Ge", "2g", 0, 0.5, 0.8912]], "relaxed_in": "r²SCAN", "starting_structure": "a calculated one, made by putting other elements into a structure from the Materials Project or the Crystallography Open Database and relaxing it with the learned potential PET-OMat"}, "values": {"sites": {"Sr": {"Vzz_1e21_V_per_m2": -4.95, "asymmetry": 0.11, "isotope": "87Sr", "quadrupole_coupling_size_MHz": 36.5, "highest_NQR_line_MHz": 6.08}, "Co1": {"Vzz_1e21_V_per_m2": 2.4, "asymmetry": 0.49, "Vzz_axis": "at right angles to c", "isotope": "59Co", "quadrupole_coupling_size_MHz": 24.4, "highest_NQR_line_MHz": 5.09}, "Co2": {"Vzz_1e21_V_per_m2": 2.48, "asymmetry": 0.58, "Vzz_axis": "at right angles to c", "isotope": "59Co", "quadrupole_coupling_size_MHz": 25.1, "highest_NQR_line_MHz": 5.2}, "Co3": {"Vzz_1e21_V_per_m2": -0.66, "asymmetry": 0.34, "Vzz_axis": "along c", "isotope": "59Co", "quadrupole_coupling_size_MHz": 6.74, "highest_NQR_line_MHz": 1.43}, "Ru": {"Vzz_1e21_V_per_m2": 3.19, "asymmetry": 0.07, "isotope": "101Ru", "quadrupole_coupling_size_MHz": 35.5, "highest_NQR_line_MHz": 10.6}, "Ge1": {"Vzz_1e21_V_per_m2": 9.46, "asymmetry": 0.56, "isotope": "73Ge", "quadrupole_coupling_size_MHz": 44.8, "highest_NQR_line_MHz": 7.28}, "Ge2": {"Vzz_1e21_V_per_m2": 11.1, "asymmetry": 0.12, "isotope": "73Ge", "quadrupole_coupling_size_MHz": 52.6, "highest_NQR_line_MHz": 8.76}}}, "ground_state": {"method": "r²SCAN", "program": "dft", "energy_above_hull_meV_per_atom": 5, "magnetic_order": "antiferromagnetic"}, "notes_on_the_results": {"notes": ["By Löwdin's projections, Co1's d orbitals hold 7.85 electrons, and dxy + dx²−y² − (dxz + dyz)/2 − dz² is +0.12, with z along the axis of Vzz; Co2's d orbitals hold 7.84 electrons, and dxy + dx²−y² − (dxz + dyz)/2 − dz² is +0.12, with z along the axis of Vzz; Co3's d orbitals hold 8.00 electrons, and dxy + dx²−y² − (dxz + dyz)/2 − dz² is −0.19, with z along the axis of Vzz. These counts move charge from anions to cations, so they compare only between sites with like neighbours, and to about 0.03 electron. A positive imbalance makes Vzz more positive, but uneven p orbitals, which aren't counted, often outweigh it.", "At Sr, Ru, Ge1 and Ge2, a coarser mesh of k-points may change the gradient by up to a quarter, or by 0.04 × 10²¹ V/m² where it is small."]}, "run_times": {"this_property": ["r²SCAN single point with electric field gradients (20 atoms, 540 k-points, spin-polarised): 14 min on 16 vCPUs (AMD EPYC).", "r²SCAN single point with electric field gradients (20 atoms, 280 k-points, spin-polarised): 10 min on 32 vCPUs (AMD EPYC).", "r²SCAN single point with electric field gradients, with its SCF unconverged (20 atoms, 280 k-points, spin-polarised): 10 min on 16 vCPUs (AMD EPYC).", "r²SCAN single point, with its SCF unconverged (20 atoms, 280 k-points, spin-polarised): 10 min on 16 vCPUs (AMD EPYC).", "r²SCAN single point (20 atoms, 280 k-points, spin-polarised): 8.7 min on 32 vCPUs (AMD EPYC).", "Together these used 19 vCPU-hours."]}}